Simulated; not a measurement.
{"material": "Ni₃In with Zn on 9 of 18 Ni sites", "family": "alloyed compounds of solder joints and wire bonds", "design": {"compound": "Ni3In", "pad_additive": "Zn", "pad_percent": 50, "solder_additive": "none", "solder_percent": 10}, "formula": "Ni3Zn3In2", "started_from": "a structure of the plain compound from a list of calculated crystals, which a learned potential may have relaxed", "space_group_of_that_start": "P6_3/mmc", "method": "r²SCAN, at 0 K, with the cell and atoms relaxed and without spin–orbit coupling", "check_against_measurements": {"summary": "For plain compounds the change of volume passed its check against diffraction, where differences between two missed by 1.6 percentage points (root mean square, 106 crystals), or 2.1 for those of Fe and Co (19). So did an additive's effect on it in alloys without Fe or Co, missing by 0.8 in 10 series. The heat was compared with calorimetry on 52 crystals, and on 11 additions, whose effects it missed by 3.7 kJ for each mole of atoms, against a bar of 2.5, and the energy above rivals is unchecked.", "properties": {"change of volume": {"bar": "missed, with an error in an additive's effect of 1.01 percentage points in alloys with Fe or Co, the only ones that missed, against a bar of 1 and 1.7 for predicting no change", "least_change_taken_as_resolved": "2.2 percentage points"}, "heat of reaction": {"bar": "missed, with an error in a change of 11 kJ for each mole of atoms, against a bar of 8 and 27 for predicting no change", "least_change_taken_as_resolved": "11.1 kJ/mol of atoms"}}}, "warnings": "The compound is in the lowest of the ordered structures that were tried, which isn't always the one that is known, and it may form only when hot or under pressure. Most measured compounds of Cu, Ni, Fe and Co give out more heat than is calculated, so a positive heat needn't mean that one doesn't form. The rivals are the elements and a list of binary compounds, calculated in the same way, with no solid solutions or ternary compounds. Phonons aren't tested.", "volume_change_on_forming_from_the_solid_elements_percent": -10.68, "heat_of_formation_kJ_per_mole_of_atoms": -11.0, "energy_above_its_rivals_kJ_per_mole_of_atoms": 10.23, "rivals_lowest_mixture_by_shares_of_the_atoms": {"Ni2In3": 0.417, "Ni2Zn11": 0.241, "NiZn": 0.343}, "largest_move_of_an_atom_on_relaxing_angstrom": 0.66, "largest_strain_of_the_cells_shape_percent": 2.0, "passes_the_test_of_stability": false, "test_of_stability": "On relaxing, no atom moves by over 0.6 Å and the cell's shape strains by at most 12%. The crystal also lies at most 5 kJ for each mole of atoms above its rivals, or, if the compound without additives already lies above its own rivals, at most 5 kJ more than that.", "volume_cubic_angstrom_per_atom": 14.222, "density_g_per_cm3": 8.784, "structure_before_relaxing": {"cell_angstrom": [[7.0067, 0.0, 0.0], [0.5462, 6.9853, 0.0], [0.5462, 0.5052, 6.9671]], "symbols": ["In", "In", "Ni", "Ni", "Zn", "Ni", "Ni", "Zn", "In", "In", "Ni", "Zn", "Zn", "Ni", "Ni", "Zn", "In", "In", "Zn", "Ni", "Zn", "Ni", "Zn", "Zn"], "fractional_positions": [[0.58333, 0.91667, 0.25], [0.75, 0.41667, 0.08333], [0.7401, 0.58333, 0.42656], [0.91667, 0.7599, 0.07344], [0.09323, 0.40677, 0.25], [0.59323, 0.75, 0.90677], [0.41667, 0.57344, 0.2599], [0.2401, 0.92656, 0.08333], [0.25, 0.58333, 0.91667], [0.41667, 0.08333, 0.75], [0.40677, 0.25, 0.09323], [0.58333, 0.42656, 0.7401], [0.7599, 0.07344, 0.91667], [0.2599, 0.41667, 0.57344], [0.08333, 0.2401, 0.92656], [0.90677, 0.59323, 0.75], [0.91667, 0.25, 0.58333], [0.08333, 0.75, 0.41667], [0.07344, 0.91667, 0.7599], [0.25, 0.09323, 0.40677], [0.42656, 0.7401, 0.58333], [0.92656, 0.08333, 0.2401], [0.75, 0.90677, 0.59323], [0.57344, 0.2599, 0.41667]]}, "structure_after_relaxing": {"cell_angstrom": [[6.9395, -0.0103, -0.0673], [0.5322, 6.967, -0.0783], [0.4714, 0.4311, 7.0499]], "symbols": ["In", "In", "Ni", "Ni", "Zn", "Ni", "Ni", "Zn", "In", "In", "Ni", "Zn", "Zn", "Ni", "Ni", "Zn", "In", "In", "Zn", "Ni", "Zn", "Ni", "Zn", "Zn"], "fractional_positions": [[0.57556, 0.88294, 0.21896], [0.76269, 0.45486, 0.11211], [0.71897, 0.58394, 0.46257], [0.9265, 0.78367, 0.04146], [0.1577, 0.33161, 0.24809], [0.61577, 0.75574, 0.86495], [0.41163, 0.55811, 0.2837], [0.19356, 0.98971, 0.10164], [0.2673, 0.58884, 0.95076], [0.40707, 0.08776, 0.76172], [0.45889, 0.24066, 0.07448], [0.58198, 0.42686, 0.75371], [0.76935, 0.09064, 0.9229], [0.25602, 0.41513, 0.59462], [0.07303, 0.2701, 0.90981], [0.9284, 0.58921, 0.7516], [0.92804, 0.25982, 0.56498], [0.06574, 0.72332, 0.37937], [0.07195, 0.92507, 0.74902], [0.25254, 0.04293, 0.43874], [0.40558, 0.73396, 0.58274], [0.87817, 0.09775, 0.25371], [0.74524, 0.91396, 0.56782], [0.54831, 0.25342, 0.41054]]}, "additives_sites": "One ordered arrangement, the lowest that the learned potential PET-MAD found on relaxing candidates. It also gave the starting volume.", "unused_percentage": "Where the design's additive is \"none\", nothing is added, and the percentage beside it has no effect.", "run_times": ["search of arrangements with the learned potential PET-MAD (24 atoms): 137 s on 16 vCPUs (AMD EPYC).", "r²SCAN relaxation of the cell (24 atoms): 5,122 s on 16 vCPUs (Intel Xeon).", "r²SCAN relaxation of the cell (24 atoms): 1,653 s on 60 vCPUs (Intel Xeon).", "r²SCAN bands in the DFT code (24 atoms): 196 s on 60 vCPUs (Intel Xeon)."]}